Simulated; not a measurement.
{"formula": "K2Mg2Be3F12", "space_group": "P2_13", "property": "elastic stiffness", "method": {"name": "r²SCAN, from the stresses under small strains with the atoms relaxed, at 0 K", "program": "dft", "known_error": "In our tests of r²SCAN on semiconductors and insulators without moments, the bulk modulus was typically 6% from the measured one (167 crystals), and the shear modulus 4%, mostly too high (57)."}, "notes": ["The remaining notes are on the crystal's structure and ground state.", "The gap of a halide in r²SCAN is typically 25 to 35% too narrow, by our tests."], "caution": "Some of these results are doubtful; see the notes after them.", "structure": {"cell": {"a": 9.854}, "sites": [["K", "4a", 0.0646, 0.0646, 0.0646], ["K", "4a", 0.2965, 0.2965, 0.2965], ["Mg", "4a", 0.5845, 0.5845, 0.5845], ["Mg", "4a", 0.8523, 0.8523, 0.8523], ["Be", "12b", 0.0406, 0.7288, 0.1267], ["F", "12b", 0.0022, 0.5806, 0.1526], ["F", "12b", 0.0176, 0.809, 0.2595], ["F", "12b", 0.0215, 0.9463, 0.7985], ["F", "12b", 0.0766, 0.1886, 0.7397]], "relaxed_in": "r²SCAN", "starting_structure": "a measured one from the Crystallography Open Database"}, "values": {"bulk_modulus_GPa": null, "shear_modulus_GPa": null, "young_modulus_GPa": null, "poisson_ratio": null, "elastically_stable": null, "elastic_constants_GPa": null, "density_g_per_cm3": 2.65}, "ground_state": {"method": "r²SCAN", "program": "dft", "energy_above_hull_meV_per_atom": 1, "magnetic_order": "none"}, "notes_on_the_results": {"notes": ["A strain of about 1% moves atoms by up to 0.53 Å, too far for the stresses to be taken as linear in it, so there are no reliable elastic constants. The crystal is very soft along that motion, or unstable. Atoms of the site F2, counting that element's sites in the structure's order, move furthest, one of them roughly along [11−1], under the strain ε₂ = −1%, ε₅ = +1.5%.", "A linear fit to the stresses all the same gives, in GPa, C₁₁ = 83.6, C₁₂ = 18.4, C₄₄ = 17.6 (atoms relaxed under strains of about 1%). Hill's mean of those gives a bulk modulus of 40.1 GPa and a shear modulus of 22.6 GPa. These numbers may be far off, and don't count as results."]}, "run_times": {"this_property": ["r²SCAN relaxation in a fixed cell for the elastic constants, 2 runs (76 atoms, 3×3×3 k-mesh): 83 s (8 steps) and 2.8 min (11 steps) on 16 vCPUs (AMD EPYC)."]}}